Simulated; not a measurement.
{"formula": "Rh2CuGe", "space_group": "Fm-3m", "property": "surface energy and work function", "of": {"face": "(1 0 0)", "terminations": ["CuGe, with 2 Rh at 1.48 Å beneath it as cut", "2 Rh, with CuGe at 1.48 Å beneath it as cut"]}, "method": {"name": "r²SCAN on a slab", "program": "dft", "known_error": "In our r²SCAN tests, work functions were 0.2 eV too low on average and up to 0.7 (37 faces of 16 crystals), and five elements' mean surface energies within 21% of measurement; compounds' are untested."}, "notes": ["The surface stress is rough: in our test on one face of a metal, it went from 0.8 to 1.9 N/m with the mesh and the thickness.", "The cut breaks 22.7 Rh–Cu (2.57 Å), 22.7 Rh–Ge (2.57 Å), 11.4 Cu–Ge (2.97 Å) and 11.4 Rh–Rh (2.97 Å) bonds per nm², for the two new faces together.", "The slab's two sides differ, so its energy and stress are their means, and any pair of numbers is in the order of the terminations.", "The slab is bare and stoichiometric. A learned potential (PET-OMat) chose its cut and starting positions, from which r²SCAN relaxed it, with its middle held. A reconstruction may have been missed, and no other thickness was tried."], "values": {"mean_surface_energy_J_per_m2": 2.3, "work_function_eV": [3.76, 4.42], "mean_tensile_surface_stress_averaged_over_directions_N_per_m": 1.5, "outer_atoms_move_out_from_slab_middle_A": [{"Cu": 0.07, "Ge": -0.15}, {"Rh": -0.15}]}, "structure": {"cell": {"a": 5.932}, "sites": [["Rh", "8c", 0.25, 0.25, 0.25], ["Cu", "4a", 0, 0, 0], ["Ge", "4b", 0.5, 0.5, 0.5]], "relaxed_in": "r²SCAN", "starting_structure": "a calculated one from the Open Quantum Materials Database", "slab": {"atoms": 20, "thickness_A": 14.8, "surface_cell": {"a": 4.19, "b": 4.19, "gamma": 90.0}}}, "ground_state": {"method": "r²SCAN", "program": "dft", "energy_above_hull_meV_per_atom": 0, "magnetic_order": "none"}, "notes_on_the_results": {"notes": ["Another cut of this face gives 2.16 J/m².", "Another cut of this face gives 2.22 J/m²."]}, "run_times": {"this_property": ["The learned potential PET-OMat, first guess at the structure, which DFT may not use (4 atoms): 8 s on 4 vCPUs (AMD EPYC).", "The learned potential PET-OMat, screening and relaxations of candidate slabs, 3 runs (at most 112 atoms): from 27 s (1 face) to 47 s (7 faces) on 16 vCPUs, summing to 1.7 min.", "r²SCAN relaxation in a fixed cell, 7 runs (cell with vacuum): from 17 s (20 atoms, 81 k-points, 5 steps) to 51 s (40 atoms, 49 k-points, 5 steps) on 16 vCPUs, summing to 3.8 min.", "r²SCAN single point, 8 runs: from 20 s (20 atoms, 169 k-points, cell with vacuum) to 68 s (40 atoms, 100 k-points, cell with vacuum) on 16 vCPUs, summing to 6.2 min.", "r²SCAN single point, 4 runs: from 29 s (4 atoms, 3,211 k-points) to 66 s (8 atoms, 2,200 k-points) on 4 vCPUs, summing to 3.0 min.", "Together these used 3.3 vCPU-hours.", "These runs were for 7 cuts of its faces together."]}}